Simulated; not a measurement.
{"formula": "La2IrPt3Ga4", "space_group": "P-4m2", "property": "electric field gradients and quadrupole couplings", "method": {"name": "r²SCAN", "program": "dft", "known_error": "These runs use's own PAW data, which differ from the ground state's."}, "notes": ["The gradients are for atoms at rest. Vzz is the tensor's principal value of largest size. A coupling is the size of eQVzz/h, for the isotope's tabulated quadrupole moment Q (Stone, IAEA, INDC(NDS)-0833, 2021). A site's number counts its element's sites in the structure's order.", "Spin–orbit coupling is left out, which can move the gradients at and beside Ir and Pt. In our tests it moved some heavy elements' by next to nothing, and Bi's in Bi₂Se₃ by over half."], "structure": {"cell": {"a": 4.294, "c": 10.446}, "sites": [["La", "2g", 0, 0.5, 0.2491], ["Ir", "1a", 0, 0, 0], ["Pt", "1b", 0.5, 0.5, 0], ["Pt", "2g", 0, 0.5, 0.6327], ["Ga", "1c", 0.5, 0.5, 0.5], ["Ga", "1d", 0, 0, 0.5], ["Ga", "2g", 0, 0.5, 0.8734]], "relaxed_in": "r²SCAN", "starting_structure": "a calculated one from the Alexandria database"}, "values": {"sites": {"La": {"Vzz_1e21_V_per_m2": 3.99, "asymmetry": 0.21, "isotope": "139La", "quadrupole_coupling_size_MHz": 19.9, "highest_NQR_line_MHz": 4.24}, "Ir": {"Vzz_1e21_V_per_m2": 6.29, "asymmetry": 0.0, "Vzz_axis": "along c", "isotope": "191Ir", "quadrupole_coupling_size_MHz": 124, "highest_NQR_line_MHz": 62.0}, "Pt1": {"Vzz_1e21_V_per_m2": 12.5, "asymmetry": 0.0}, "Pt2": {"Vzz_1e21_V_per_m2": -6.6, "asymmetry": 0.16}, "Ga1": {"Vzz_1e21_V_per_m2": -2.55, "asymmetry": 0.0, "isotope": "69Ga", "quadrupole_coupling_size_MHz": 10.6, "highest_NQR_line_MHz": 5.28}, "Ga2": {"Vzz_1e21_V_per_m2": -2.44, "asymmetry": 0.0, "isotope": "69Ga", "quadrupole_coupling_size_MHz": 10.1, "highest_NQR_line_MHz": 5.05}, "Ga3": {"Vzz_1e21_V_per_m2": -3.52, "asymmetry": 0.77, "isotope": "69Ga", "quadrupole_coupling_size_MHz": 14.6, "highest_NQR_line_MHz": 7.97}}}, "ground_state": {"method": "r²SCAN", "program": "dft", "energy_above_hull_meV_per_atom": 0, "magnetic_order": "none"}, "notes_on_the_results": {"notes": ["By Löwdin's projections in the DFT code, Ir's d orbitals hold 8.09 electrons, and dxy + dx²−y² − (dxz + dyz)/2 − dz² is −0.16, with z along the axis of Vzz. These counts move charge from anions to cations, so they compare only between sites with like neighbours, and to about 0.03 electron. A positive imbalance makes Vzz more positive, but uneven p orbitals, which aren't counted, often outweigh it.", "The gradient at Pt1 and Pt2 is what is left of large parts that cancel.", "The gradient at Ir is less sure than the known error says.", "At La, Pt1, Pt2, Ga1, Ga2 and Ga3, a coarser mesh of k-points may change the gradient by up to a quarter, or by 0.04 × 10²¹ V/m² where it is small.", "We haven't compared a gradient at Pt1 and Pt2 with measurement, so the known error doesn't cover it."]}, "run_times": {"this_property": ["r²SCAN single point with electric field gradients (10 atoms, 2,000 k-points): 3.0 min on 4 vCPUs (Intel Xeon).", "r²SCAN single point with electric field gradients on a coarser k-mesh as a check (10 atoms, 968 k-points): 49 s on 4 vCPUs (Intel Xeon).", "r²SCAN single point (10 atoms, 432 k-points): 42 s on 4 vCPUs (AMD EPYC).", "Together these used 18 vCPU-minutes."]}}